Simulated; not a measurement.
{"formula": "Cr2Ge2O7", "space_group": "C2/m", "property": "band gap and magnetic moments under pressure", "method": {"name": "r²SCAN+U (U = 1 eV on Cr), from cells of slightly less and more volume with the shape and atoms relaxed, at 0 K", "program": "dft", "known_error": "In our tests of r²SCAN on nine mostly stiff crystals without moments, the gap's dE/d ln V was on average 1.0 eV from the measured one and its dE/dP 7 meV per GPa, though a soft crystal's error per GPa can be many times that, and those tests say nothing of a magnet's slopes."}, "notes": ["The remaining notes are on the crystal's structure and ground state.", "In our tests on oxides, the gap in r²SCAN with a U missed measured ones by 0.5 eV on average, and was about as often too wide as too narrow.", "r²SCAN+U can choose the wrong magnetic order, or give one to a crystal that really has none."], "values": {"gap_slope_with_pressure_meV_per_GPa": 9.4, "gap_slope_with_log_volume_eV": -1.63, "least_direct_gap_slope_with_log_volume_eV": -1.79, "log_moment_slope_with_log_volume": 0.19, "hydrostatic_bulk_modulus_GPa": 174}, "structure": {"cell": {"a": 6.117, "b": 8.573, "c": 4.868, "beta": 100.62}, "sites": [["Cr", "4g", 0, 0.3144, 0], ["Ge", "4i", 0.2485, 0, 0.3932], ["O", "2c", 0, 0, 0.5], ["O", "4i", 0.4208, 0, 0.7359], ["O", "8j", 0.2389, 0.1747, 0.2016]], "relaxed_in": "r²SCAN+U (U = 1 eV on Cr)", "starting_structure": "a calculated one from the Alexandria database"}, "ground_state": {"method": "r²SCAN+U", "program": "dft", "energy_above_hull_meV_per_atom": 111, "band_gap_eV": 2.77, "magnetic_order": "antiferromagnetic"}, "notes_on_the_results": {"notes": ["With 2% less and more volume (steps of 0.02 in ln V), and the shape and atoms relaxed, in the same magnetic order, the pressure changes by +3.59 and −3.36 GPa, which is a bulk modulus of 174 GPa. Each 1% of volume changes a by 0.23%, b by 0.45% and c by 0.33%, and the angles too.", "The r²SCAN+U gap changes by +30 meV when squeezed and by −35 meV when stretched, so dE/d ln V is −1.63 eV and dE/dP is 9.4 meV per GPa.", "The least direct gap changes by +32 meV when squeezed and by −39 meV when stretched, so its dE/d ln V is −1.79 eV and its dE/dP is 10.3 meV per GPa.", "The integral of the spin density's size, which is 0.56 μB per atom, changes by −0.37% when squeezed and by +0.40% when stretched, so d ln m/d ln V is 0.19."]}, "run_times": {"this_property": ["r²SCAN+U relaxation in a fixed cell, 7 runs (22 atoms, 150 k-points, spin-polarised): from 26 s (2 steps) to 35 s (5 steps) on 16 vCPUs (AMD EPYC), summing to 3.5 min.", "r²SCAN+U single point with band energies, 3 runs (22 atoms, 150 k-points, bands at 59 k-points, spin-polarised): 17 to 24 s each on 16 vCPUs (AMD EPYC), summing to 64 s.", "Together these used 74 vCPU-minutes."]}}